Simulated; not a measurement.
{"material": "amorphous SiO₂/largely crystalline HfO₂ with an oxide layer of 75% Sr and 25% Ti", "family": "dipole layers between amorphous silica and largely crystalline hafnia", "design": {"dopant": "Ti", "codopant": "Sr", "share": 75}, "added_cations_1e14_per_cm2": {"Sr": 5.44, "Ti": 1.81}, "method": "Learned potentials made this structure. NEP89 quenched the two films, and PET-MAD relaxed them, and then, with every mass set to 25 u, melted the middle of the stack at 5000 K, held it at 3200 K for 4.5 ps, cooled it to 1400 K in 9 ps and then to 100 K, and relaxed it. r²SCAN at 500 eV (PAW, Γ point, dipole correction) then relaxed it for up to 12 steps, towards 0.12 eV/Å. Atoms tagged 0 stayed where the potentials put them, and those tagged 2 moved as one body. The undoped stacks' and crystalline oxides' values were calculated beforehand in the DFT code, with the same PAW files. A threshold shift is the vacuum step of a blank, which is the same stack with a layer of HfO₂, less this stack's.", "check_against_measurements": "This method missed its check: for six elements, differences between mean shifts were 0.32 V off, where 0.25 was allowed and predicting no change gives 0.44. That supports a large change's direction, and not its size. The other quantities are unchecked. Measured with Sr alone, in other stacks: the most negative of five caps of unknown dose (Kirsch et al., Applied Physics Letters, 2008), whose shifts were 0.25 to 0.6 V in size (Sivasubramani et al., VLSI Symposium 2007). Measured with Ti alone, in other stacks: about +0.25 V for 1 nm of its oxide (Maeng et al., Applied Physics Letters 96, 082905, 2010).", "limits": "There is no silicon channel, gate metal or fixed charge, and the layer was put at the interface by hand. The potentials have no explicit long-range electrostatics. PET-MAD's energies favour large dipoles more than r²SCAN's do, so it probably exaggerates differences between layers. The slab's free faces can set its gap. The melt's height is fixed by an assumed volume for each oxide, which the added thickness mostly repeats.", "note": "This is one small glass. Its step scatters from glass to glass by 0.6 to 1.2 V, depending on the layer, so only the mean of many is a prediction. A state's shares are as the DFT code divides it among the atoms, and another division would give other shares.", "zero_of_the_shifts": "The blank only adds HfO₂ to HfO₂, which should shift nothing, yet its vacuum step lies 0.26 ± 0.05 V from that of the stack with no layer, for an unknown cause. So the zero of these shifts is unsure by about that much, and those from the blank were mostly more negative than the measured ones.", "threshold_shift_of_all_cells_V": {"mean": -0.927, "standard_error": 0.08, "cells": 128, "mean_from_the_stack_with_no_layer": -0.662}, "r2SCAN": {"vacuum_step_hafnia_less_silica_eV": -1.244, "slab_gap_eV": 3.089, "highest_filled_state_shares": {"O": 0.95, "Si": 0.0, "Hf": 0.04, "Sr": 0.0, "Ti": 0.0}, "lowest_empty_state_shares": {"O": 0.2, "Si": 0.0, "Hf": 0.04, "Sr": 0.0, "Ti": 0.75}, "threshold_shift_V": 0.476, "largest_force_left_eV_per_angstrom": 0.065, "dopants": {"Sr": {"effective_coordination_number": 4.81, "oxygen_bond_angstrom": 2.529, "share_of_its_oxygens_on_Si": 0.67, "share_of_its_oxygens_on_Hf": 0.43}, "Ti": {"effective_coordination_number": 4.63, "oxygen_bond_angstrom": 1.879, "share_of_its_oxygens_on_Si": 0.6, "share_of_its_oxygens_on_Hf": 0.7}}, "Si_O_Si_bridges": 40, "oxygens_on_one_Si": 17, "O_O_bonds": 0}, "structure_from_the_learned_potentials": {"cell_angstrom": [10.5, 10.5, 29.0], "elements": "O Si Si O O Si Si O O Si O O O O O O Si Si O O O O O Si O O O O O Si O O Si Si Si O O O O O Si O Si O O Si O Si O O O O O O Si Si Si O Si O Si O O O O O Si Si Si O O O O O Hf O O O O O Hf O Hf O Hf O O O O Hf O O O O O Hf O Hf Hf O Hf O O Hf Hf O O O O Hf O O Hf O O Hf Hf O Hf Hf O Hf Hf O O O Hf O O O O Hf O Hf O O Hf Hf O O O O O O O Sr O O Sr Sr Sr O O Sr O O O O O Ti Sr Ti", "tags": "100010010110110111110011000011111010011100101100100110011100101100100111222212212121221211222221122221211212112212211212111111212112211222111111111111111111111111", "positions_angstrom": [[2.322, 1.82, 10.361], [0.858, 0.258, 6.534], [0.683, 7.931, 6.187], [0.767, 7.976, 7.817], [7.213, 2.164, 14.231], [5.648, 7.048, 6.441], [1.409, 3.101, 6.6], [2.616, 6.875, 10.756], [6.904, 7.275, 5.389], [0.126, 8.141, 15.743], [3.255, 10.242, 11.762], [8.52, 2.298, 8.062], [5.697, 9.26, 13.753], [7.308, 5.295, 14.857], [2.857, 6.079, 7.906], [3.077, 8.03, 12.921], [1.993, 2.846, 14.213], [4.483, 8.095, 13.802], [6.976, 6.556, 11.018], [2.135, 9.031, 9.972], [10.346, 3.455, 6.341], [1.143, 9.414, 5.653], [10.2, 7.461, 14.368], [9.71, 10.469, 11.011], [4.306, 6.373, 5.785], [8.108, 4.556, 6.84], [7.948, 8.412, 7.473], [8.141, 2.042, 5.589], [9.325, 1.435, 10.396], [8.323, 2.494, 9.71], [8.622, 3.899, 10.647], [3.36, 3.609, 14.622], [5.804, 7.481, 10.257], [8.178, 8.204, 5.853], [5.692, 3.01, 9.867], [1.36, 10.481, 8.057], [1.685, 6.778, 5.659], [4.805, 8.345, 11.2], [6.818, 1.782, 10.001], [1.577, 1.714, 15.36], [8.206, 0.493, 6.142], [6.148, 6.028, 7.589], [6.776, 1.565, 15.653], [6.993, 0.261, 7.237], [9.434, 6.183, 11.718], [3.124, 8.567, 11.264], [1.627, 2.932, 8.187], [8.802, 3.104, 6.666], [10.044, 9.441, 9.759], [5.395, 8.51, 7.17], [6.852, 3.969, 9.092], [5.225, 0.987, 15.507], [2.785, 4.482, 9.976], [9.749, 0.4, 6.657], [2.838, 5.842, 6.312], [2.777, 2.969, 9.352], [8.436, 5.582, 10.653], [6.447, 8.803, 9.455], [6.639, 9.308, 7.906], [1.596, 1.596, 5.966], [2.114, 0.903, 11.686], [2.412, 4.269, 6.027], [4.814, 6.37, 9.597], [5.331, 3.339, 11.365], [9.667, 7.594, 5.663], [8.064, 9.692, 5.148], [3.223, 5.992, 9.523], [0.899, 9.18, 8.908], [7.376, 5.182, 8.158], [8.473, 5.953, 9.058], [0.636, 0.228, 11.778], [4.372, 2.742, 8.931], [4.581, 6.581, 22.041], [4.251, 8.33, 23.852], [3.102, 10.081, 23.426], [7.06, 4.831, 23.806], [0.119, 4.917, 20.182], [9.504, 8.334, 23.849], [7.103, 10.084, 21.846], [3.205, 0.806, 19.858], [0.439, 1.331, 22.319], [6.14, 4.771, 20.224], [5.696, 4.83, 22.327], [6.82, 8.114, 16.32], [3.106, 3.08, 23.423], [1.808, 4.836, 23.802], [4.131, 6.211, 16.34], [7.108, 6.575, 21.844], [4.547, 3.081, 18.495], [4.809, 10.05, 19.419], [4.579, 3.081, 22.033], [4.577, 10.084, 22.041], [9.83, 6.584, 22.036], [1.806, 1.331, 23.792], [9.503, 4.836, 23.852], [1.364, 10.082, 19.652], [3.048, 8.776, 19.348], [8.359, 6.581, 23.429], [5.694, 1.333, 22.331], [9.501, 1.327, 23.847], [8.357, 3.082, 23.434], [9.448, 10.05, 18.872], [1.853, 3.085, 21.84], [2.794, 6.687, 19.951], [6.13, 6.272, 16.018], [7.109, 3.081, 21.848], [7.417, 0.064, 16.046], [9.829, 3.085, 22.044], [8.244, 2.4, 19.354], [7.992, 0.491, 19.975], [9.823, 10.081, 22.031], [7.062, 8.331, 23.798], [10.243, 3.15, 19.056], [1.853, 10.078, 21.839], [1.858, 6.58, 21.839], [6.466, 3.42, 18.675], [6.401, 6.613, 19.529], [4.248, 1.335, 23.852], [3.312, 7.854, 17.173], [3.105, 6.58, 23.427], [1.714, 3.106, 18.668], [3.154, 2.894, 19.964], [10.146, 6.448, 18.838], [6.613, 5.306, 17.779], [1.758, 6.48, 18.265], [1.581, 10.476, 17.722], [0.444, 4.835, 22.325], [9.721, 4.745, 17.84], [1.81, 8.333, 23.796], [1.676, 8.064, 16.077], [0.622, 8.162, 20.142], [8.357, 10.08, 23.428], [7.059, 1.335, 23.807], [8.382, 9.112, 17.445], [5.703, 8.423, 20.293], [4.25, 4.827, 23.847], [0.443, 8.334, 22.321], [5.691, 8.332, 22.327], [8.232, 7.347, 18.969], [5.928, 1.21, 20.182], [3.27, 4.845, 20.288], [4.633, 9.528, 17.454], [0.336, 1.342, 20.224], [10.058, 2.062, 17.224], [10.017, 9.71, 15.954], [8.085, 7.734, 13.169], [9.778, 7.531, 17.033], [2.285, 1.971, 12.879], [6.391, 0.624, 12.264], [1.106, 6.056, 12.816], [9.123, 3.872, 15.528], [4.497, 6.801, 18.783], [4.056, 8.592, 15.324], [5.458, 4.161, 13.514], [6.931, 10.012, 18.646], [0.789, 3.942, 14.145], [8.534, 9.897, 11.944], [6.966, 2.654, 16.828], [5.29, 6.699, 13.927], [5.563, 9.723, 15.78], [2.908, 4.253, 16.902], [0.56, 0.772, 16.52]]}, "structure_after_r2SCAN": {"cell_angstrom": [10.5, 10.5, 29.0], "elements": "O Si Si O O Si Si O O Si O O O O O O Si Si O O O O O Si O O O O O Si O O Si Si Si O O O O O Si O Si O O Si O Si O O O O O O Si Si Si O Si O Si O O O O O Si Si Si O O O O O Hf O O O O O Hf O Hf O Hf O O O O Hf O O O O O Hf O Hf Hf O Hf O O Hf Hf O O O O Hf O O Hf O O Hf Hf O Hf Hf O Hf Hf O O O Hf O O O O Hf O Hf O O Hf Hf O O O O O O O Sr O O Sr Sr Sr O O Sr O O O O O Ti Sr Ti", "tags": "100010010110110111110011000011111010011100101100100110011100101100100111222212212121221211222221122221211212112212211212111111212112211222111111111111111111111111", "positions_angstrom": [[2.315, 1.806, 10.337], [0.858, 0.258, 6.534], [0.683, 7.931, 6.187], [0.767, 7.976, 7.817], [7.087, 2.282, 14.169], [5.648, 7.048, 6.441], [1.409, 3.101, 6.6], [2.588, 6.867, 10.728], [6.904, 7.275, 5.389], [-0.066, 8.304, 15.629], [3.251, 10.259, 11.718], [8.52, 2.298, 8.062], [5.564, 9.338, 13.681], [7.146, 5.398, 14.773], [2.857, 6.079, 7.906], [2.953, 8.08, 12.859], [1.854, 2.958, 14.091], [4.365, 8.167, 13.715], [6.934, 6.533, 10.987], [2.14, 9.026, 9.94], [10.346, 3.455, 6.341], [1.143, 9.414, 5.653], [10.054, 7.563, 14.274], [9.698, 10.463, 11.004], [4.306, 6.373, 5.785], [8.108, 4.556, 6.84], [7.948, 8.412, 7.473], [8.141, 2.042, 5.589], [9.341, 1.43, 10.378], [8.332, 2.485, 9.705], [8.606, 3.883, 10.652], [3.19, 3.776, 14.491], [5.773, 7.476, 10.241], [8.178, 8.204, 5.853], [5.695, 2.98, 9.825], [1.36, 10.481, 8.057], [1.685, 6.778, 5.659], [4.77, 8.321, 11.197], [6.827, 1.763, 9.954], [1.411, 1.91, 15.3], [8.206, 0.493, 6.142], [6.148, 6.028, 7.589], [6.569, 1.689, 15.57], [6.993, 0.261, 7.237], [9.366, 6.186, 11.728], [3.094, 8.578, 11.226], [1.627, 2.932, 8.187], [8.802, 3.104, 6.666], [10.044, 9.425, 9.762], [5.395, 8.51, 7.17], [6.852, 3.969, 9.092], [5.036, 1.095, 15.347], [2.81, 4.461, 9.966], [9.749, 0.4, 6.657], [2.838, 5.842, 6.312], [2.786, 2.952, 9.34], [8.4, 5.565, 10.652], [6.426, 8.799, 9.452], [6.639, 9.308, 7.906], [1.596, 1.596, 5.966], [2.095, 0.903, 11.668], [2.412, 4.269, 6.027], [4.796, 6.358, 9.587], [5.312, 3.25, 11.33], [9.667, 7.594, 5.663], [8.064, 9.692, 5.148], [3.207, 5.979, 9.516], [0.899, 9.18, 8.908], [7.376, 5.182, 8.158], [8.478, 5.938, 9.06], [0.626, 0.207, 11.772], [4.374, 2.712, 8.888], [4.267, 6.701, 21.891], [3.937, 8.45, 23.702], [2.788, 10.201, 23.276], [6.746, 4.951, 23.656], [-0.199, 5.026, 20.03], [9.19, 8.454, 23.699], [6.789, 10.204, 21.697], [2.925, 0.927, 19.741], [0.125, 1.451, 22.17], [5.84, 4.902, 20.096], [5.382, 4.95, 22.178], [6.61, 8.226, 16.223], [2.792, 3.2, 23.274], [1.494, 4.956, 23.652], [3.934, 6.305, 16.214], [6.794, 6.695, 21.695], [4.253, 3.185, 18.401], [4.526, 10.173, 19.284], [4.265, 3.201, 21.883], [4.263, 10.204, 21.892], [9.516, 6.704, 21.886], [1.492, 1.451, 23.642], [9.189, 4.956, 23.703], [1.069, 10.202, 19.502], [2.773, 8.902, 19.194], [8.045, 6.701, 23.279], [5.38, 1.453, 22.181], [9.187, 1.447, 23.698], [8.043, 3.202, 23.284], [9.207, 10.168, 18.77], [1.539, 3.205, 21.69], [2.521, 6.799, 19.821], [5.943, 6.371, 15.911], [6.795, 3.201, 21.698], [7.198, 0.196, 15.986], [9.515, 3.205, 21.894], [7.977, 2.514, 19.214], [7.733, 0.609, 19.859], [9.509, 10.201, 21.881], [6.748, 8.451, 23.648], [9.952, 3.274, 18.872], [1.539, 10.198, 21.689], [1.544, 6.7, 21.69], [6.171, 3.513, 18.598], [6.136, 6.728, 19.392], [3.934, 1.455, 23.702], [3.108, 7.948, 17.056], [2.791, 6.7, 23.277], [1.421, 3.23, 18.51], [2.823, 3.004, 19.83], [9.897, 6.556, 18.676], [6.354, 5.413, 17.684], [1.518, 6.579, 18.117], [1.317, 10.653, 17.596], [0.13, 4.955, 22.175], [9.489, 4.869, 17.646], [1.496, 8.453, 23.646], [1.483, 8.267, 15.97], [0.334, 8.265, 19.987], [8.043, 10.2, 23.278], [6.745, 1.455, 23.657], [8.153, 9.233, 17.345], [5.41, 8.543, 20.149], [3.936, 4.947, 23.697], [0.129, 8.454, 22.171], [5.377, 8.452, 22.178], [7.98, 7.451, 18.822], [5.658, 1.348, 20.03], [2.981, 4.958, 20.167], [4.391, 9.653, 17.326], [0.051, 1.474, 20.082], [9.767, 2.169, 17.053], [9.788, 9.852, 15.792], [7.949, 7.756, 13.112], [9.582, 7.695, 16.913], [2.231, 1.983, 12.85], [6.361, 0.716, 12.247], [1.023, 6.177, 12.798], [8.958, 3.942, 15.316], [4.226, 6.906, 18.664], [3.897, 8.664, 15.216], [5.308, 4.246, 13.417], [6.69, 10.117, 18.542], [0.631, 4.015, 13.936], [8.494, 9.926, 11.919], [6.663, 2.788, 16.738], [5.16, 6.771, 13.828], [5.362, 9.83, 15.675], [2.684, 4.36, 16.783], [0.324, 0.916, 16.363]]}, "run_times": ["melt and quench of 2 cells with the learned potential PET-MAD, 64 runs (162 atoms): 2,042 to 5,028 s each on 4 vCPUs (AMD EPYC, Intel Xeon).", "r²SCAN relaxation, 128 runs (162 atoms): 118 to 1,230 s each on 16 vCPUs (AMD EPYC, Intel Xeon).", "HSE06 single point, 4 runs (162 atoms): 370 to 527 s each on 16 vCPUs (AMD EPYC)."]}